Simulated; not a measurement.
{"formula": "RuAsTe", "space_group": "P2_1/c", "property": "point defect", "of": {"defect": "O on Te's site"}, "method": {"name": "r²SCAN supercell at one k-point, searched from several starting structures in PBEsol, corrected for its size, and set against HSE06's band edges", "program": "VASP 6.6.1, with our DFT code for the band edges and the permittivity, and pydefect 0.10.1 for the correction"}, "notes": ["Charges from +4 to −2 were calculated, in a supercell of 48 atoms whose images lie 9.5 Å apart. There, at one mean-value k-point, away from Γ, VASP relaxed 24 defect structures with PBEsol, and then, with r²SCAN, the best at each charge that the defect held. A relaxation stops, often at its first step in the second functional, once it is predicted to gain under 4 meV more in the first or 8 meV in the second, and that gain is counted. One that runs out of steps may have up to 50 meV left. The size correction (after Kumagai and Oba) uses a static permittivity of 23 to 28 by axis.", "O₂ is taken as no richer than at 1000 K and 1 bar, and all else is at 0 K."], "caution": "Some of these results are doubtful; see the notes after them.", "structure": {"cell": {"a": 6.396, "b": 6.327, "c": 6.439, "beta": 113.39}, "sites": [["Ru", "4e", 0.215, 0.009, 0.2056], ["As", "4e", 0.1462, 0.1436, 0.8309], ["Te", "4e", 0.344, 0.6247, 0.134]], "relaxed_in": "r²SCAN", "starting_structure": "a calculated one from the Materials Project"}, "values": {"host_band_gap_eV": 1.64, "stable_charges": [2, 0, -1], "further_charges_may_be_stable": true, "transition_levels": [{"charges": "+2/0", "above_valence_band_eV": 0.18, "below_conduction_band_eV": 1.45}, {"charges": "0/-1", "above_valence_band_eV": 1.35, "below_conduction_band_eV": 0.29}], "formation_energy_with_fermi_level_at_valence_band_top_eV": {"+2": 1.94, "+1": 2.14, "0": 2.31, "-1": 3.66}, "formation_energy_with_fermi_level_in_mid_gap_eV": 2.31, "growth_for_these_energies": {"favours_the_defect": "most", "chemical_potentials_from_elements_at_0_K_eV": {"O": -1.71, "Te": -0.67}, "in_equilibrium_with": ["solid RuAs₂ from the Materials Project", "solid RuO₂ from the Materials Project"]}, "unpaired_electrons": {"+2": 0, "0": 0, "-1": 1}}, "ground_state": {"method": "r²SCAN", "program": "our DFT code", "energy_above_hull_meV_per_atom": 0, "magnetic_order": "none"}, "notes_on_the_results": {"notes": ["Aligned by the mean electrostatic potential, HSE06's valence-band top lies 0.35 eV below r²SCAN's, and its conduction-band bottom 0.22 eV above r²SCAN's, whose gap is 1.08 eV with the supercell's settings. These values leave out spin–orbit coupling, which narrows the ground state's gap by 0.04 eV. Unless it is said below, a deep level stays put while those edges move, so its depth changes by that edge's shift.", "The level (+2/0) takes more than one electron at once, but there the charge +1 lies 0.01 eV higher, so near that a negative U isn't shown. At a charge of −1 the electron has a wide orbital made of the band's own states, so that electron's energy is counted from the conduction-band bottom, and moves with it from r²SCAN to HSE06.", "At a charge of 0, it has 1 As at 1.83 Å and 1 Ru at 2.84 Å, where Te had 3 Ru at 2.67 to 2.69 Å and 1 As at 2.71 Å (of which 2 Ru are now 2.90 Å away), and lies 0.6 Å off the site. At a charge of −1, with one unpaired electron and 42% of the atoms' spin on one Ru, it has 1 As at 1.81 Å and 2 Ru at 2.81 to 2.85 Å, where Te had 3 Ru at 2.67 to 2.69 Å and 1 As at 2.71 Å (of which 1 Ru is now 3.08 Å away), and lies 0.6 Å off the site. At a charge of +2, it has 2 Ru at 1.99 Å, where Te had 3 Ru at 2.67 to 2.69 Å and 1 As at 2.71 Å (of which 1 Ru is now 3.42 Å away and 1 As is now 3.53 Å away), and lies 0.9 Å off the site.", "The following capture's numbers are only for information, and aren't settled, since a carrier has a wide orbital, which so small a cell confines. At a charge of −1 the defect can capture a hole from the valence-band top, which frees 1.35 eV. The atoms then move, by 1.2 amu^½ Å in mass-weighted distance, and give 0.08 eV to phonons, so the emission peaks at 1.27 eV. Of that relaxation, 0.02 eV is the correction for the cell's size, mostly for the ions' polarisation beyond it. The motion and its forces are only those within the cell. They relax too little within the cell for the phonons' energy to be told from noise, but by a classical estimate the band is 0.15 eV wide at half its height at 300 K. As it came, that energy is 24 meV, for a Huang–Rhys factor of 3.3, which is only for information. The two states' parabolas cross 5.1 eV up, which is the classical barrier to capture without light. Any error in HSE06's gap passes into these energies.", "This method has missed carriers that trap themselves on low-spin Co in its oxides, so it may miss one on Ru here, and a level near a band edge may in truth be deeper. That near the valence-band top, and at so high a charge, (+2/0) may not lie in the gap at all, given the error of the correction for the cell's size.", "These further numbers aren't settled. A state at a charge of −2 isn't counted, since a carrier is too loosely held for this method to be trusted on its energy. If it is counted, then by r²SCAN's own states, at +4, +3, +2, +1, 0, −1 and −2, (−1/−2) lies 0.07 eV below the conduction-band bottom. A carrier in a wide orbital is counted from its band edge there, and moves with it from r²SCAN to HSE06. The energy of so spread an electron depends on the cell. At its one k-point, the perfect crystal's lowest empty level lies 0.13 eV above the conduction-band bottom.", "These numbers aren't settled, and are only for information. With the Fermi level at the valence-band top, the formation energy came out at 3.16 eV at a charge of +4 and 2.15 eV at +3.", "The level (+2/0) lies inside r²SCAN's own valence band, and would leave the gap if it moved with that edge to HSE06's. An electron that might trap itself beside it wasn't sought. Only the nearest neighbours are listed, so longer bonds may be left out.", "The remaining notes are on the crystal's structure and ground state.", "Without spin–orbit coupling, a narrow gap in r²SCAN of a compound of Sb, Te, Hg or Tl can be too wide as well as too narrow."], "on_the_method": {"known_error": "This sort of defect wasn't checked systematically, but donors' levels deeper than 0.1 eV were 0.4 eV from measured ones on average, and anion vacancies' 0.6 eV; formation energies were 0.5 eV off for Schottky and Frenkel pairs, nearly all in halides, and a like calculation of neutral oxygen vacancies was 0.8 eV off."}}, "run_times": {"this_property": ["Our DFT code, r²SCAN single point (12 atoms, 40 k-points): 11 s on 4 vCPUs (Intel Xeon 6975P-C).", "Our DFT code, HSE06 single point with band energies (12 atoms, 72 k-points, bands at 6 k-points): 6.1 min on 16 vCPUs (Intel Xeon).", "Our DFT code, r²SCAN single point with band energies (12 atoms, 80 k-points, bands at 4 k-points): 11 s on 4 vCPUs (Intel Xeon).", "Our DFT code, r²SCAN DFPT Γ-point phonons, permittivity and Born charges with their ground state (12 atoms, 96 k-points, further k-points of its own for the field's response): 6 s on one H100 GPU.", "pydefect, finite-size charge corrections, 29 runs: 2 to 3 s each on 4 vCPUs, summing to 61 s.", "Its runs, timed or not, include those on the perfect crystal, and any on an element, but not those behind its hull of competing phases."]}}